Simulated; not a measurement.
{"formula": "La11Ag9Au4", "space_group": "Cmmm", "property": "relaxed structure and formation energy", "method": {"name": "r²SCAN", "program": "our DFT code", "known_error": "On alloys and other crystals with few anions or none in our tests, it missed measured formation enthalpies by 0.05 eV per atom and volumes by 1.5% on average. Its competing phases and elements may have used any of our builds. Put on one zero, their energies agreed within 0.13 meV per atom in nine of ten, but about one magnetic run in fifty ended in another state."}, "notes": ["A learned potential took the relaxation's first steps, and DFT finished it. No distortion of lower symmetry was looked for, except any that an order of spins or orbitals brings, so the crystal may be unstable against one.", "The values with spin–orbit coupling rest on a further run, with no atom moved. All the others leave it out. In our tests on six compounds, our DFT code and VASP differed by 0.01 eV per atom on average in the coupling's effect on the formation energy.", "The hull is built from a list of measured and predicted phases of these elements, in the same method. Most of those were relaxed by a learned potential and then loosely by DFT, which in a few left the potential's cell as it was.", "In our tests the cohesive energies of 22 transition metals missed by 0.4 eV per atom on average, and a compound carries its elements' errors in proportion.", "The states at the Fermi level are averaged over about 0.1 eV.", "A label such as La1 counts that element's sites, in the structure's order.", "The formation energy is relative to double hcp La, fcc Ag and fcc Au.", "Our list of phases has no other structure of this formula, so none was compared."], "values": {"formation_energy_eV_per_atom": -0.452, "energy_above_hull_meV_per_atom": 36, "cohesive_energy_eV_per_atom": 3.9, "band_gap_eV": 0.0, "states_at_fermi_level_per_eV_per_atom": 0.78, "unenhanced_sommerfeld_coefficient_mJ_per_K2_per_mol_of_atoms": 1.83, "density_g_per_cm3": 8.48, "volume_Å3_per_atom": 26.82, "magnetic_order": "none", "formation_energy_with_spin_orbit_eV_per_atom": -0.463, "band_gap_with_spin_orbit_eV": 0.0, "states_at_fermi_level_with_spin_orbit_per_eV_per_atom": 0.77, "dimensions_of_bonding": 3, "is_polar": false, "nearest_neighbours_Å": {"La–Au": 3.08, "Ag–Ag": 3.09, "Ag–Au": 3.12, "La–Ag": 3.25}, "neighbours": {"La1": "8 Ag at 3.25 Å and 4 La (2 at 3.78 and 2 at 3.89 Å)", "La2 and La4": "4 Au at 3.08 Å, 6 Ag at 3.35 to 3.72 Å and 4 La at 3.89 to 4.02 Å", "La3": "8 Ag (4 at 3.28 and 4 at 3.52 Å) and 5 La (2 at 3.49, 1 at 3.78 and 2 at 3.89 Å)", "La5": "2 Au at 3.08 Å, 6 Ag (2 at 3.31, 2 at 3.36 and 2 at 3.42 Å) and 6 La at 3.42 to 4.02 Å", "Ag1": "4 Au at 3.14 Å and 8 La (4 at 3.58 and 4 at 3.72 Å)", "Ag2 and Ag3": "1 Ag at 3.09 to 3.30 Å, 1 Au at 3.12 to 3.20 Å and 8 La at 3.25 to 3.52 Å", "Au": "6 La at 3.08 Å and 3 Ag (1 at 3.12, 1 at 3.14 and 1 at 3.20 Å)"}, "shortest_distances_of_other_pairs_Å": {"Au–Au": 3.89}, "lowest_mixture_of_other_formulas": [{"formula": "La2AgAu", "space_group": "P2_1/m", "share_of_atoms": 0.583, "formation_energy_eV_per_atom": -0.585, "structure_is_from": "OQMD"}, {"formula": "LaAg2", "space_group": "Imma", "share_of_atoms": 0.25, "formation_energy_eV_per_atom": -0.3, "structure_is_from": "the Materials Project"}, {"formula": "La4Ag3Au", "space_group": "Pm", "share_of_atoms": 0.167, "formation_energy_eV_per_atom": -0.427, "structure_is_from": "OQMD"}], "energy_above_that_mixture_meV_per_atom": 36}, "structure": {"cell": {"a": 14.82, "b": 22.312, "c": 3.894}, "sites": [["La", "2a", 0, 0, 0], ["La", "4g", 0.286, 0, 0], ["La", "4i", 0, 0.1693, 0], ["La", "4i", 0, 0.3656, 0], ["La", "8p", 0.2351, 0.1741, 0], ["Ag", "2c", 0.5, 0, 0.5], ["Ag", "8q", 0.1044, 0.2652, 0.5], ["Ag", "8q", 0.1357, 0.0739, 0.5], ["Au", "8q", 0.1514, 0.4015, 0.5]], "relaxed_in": "r²SCAN", "before_relaxation": {"source": "a calculated one from the Alexandria database", "space_group": "Cmmm", "cell": {"a": 14.789, "b": 22.342, "c": 3.942}, "sites": [["La", "2a", 0, 0, 0], ["La", "4g", 0.2882, 0, 0], ["La", "4i", 0, 0.1674, 0], ["La", "4i", 0, 0.364, 0], ["La", "8p", 0.2353, 0.1746, 0], ["Ag", "2c", 0.5, 0, 0.5], ["Ag", "8q", 0.105, 0.2637, 0.5], ["Ag", "8q", 0.1348, 0.0746, 0.5], ["Au", "8q", 0.1515, 0.4012, 0.5]]}}, "notes_on_the_results": {"notes": ["No lower state came from starting with parallel or opposed spins."]}, "run_times": {"relaxation_and_ground_state": ["The learned potential PET-MAD, first guess at the structure, which DFT may not use (24 atoms): 13 s on 4 vCPUs (AMD EPYC).", "Our DFT code, r²SCAN single point, 2 runs (24 atoms): 43 s (56 k-points, light settings) and 2.8 min (18 k-points, spin-polarised) on 4 vCPUs (Intel Xeon).", "Our DFT code, r²SCAN single point, 18 runs: from 23 s (24 atoms, 64 k-points, light settings) to 1.8 min (48 atoms, 45 k-points, spin-polarised, light settings) on 16 vCPUs (Intel Xeon), summing to 15 min.", "Our DFT code, r²SCAN relaxation (24 atoms, 64 k-points, 5 steps): 70 s on 16 vCPUs (Intel Xeon).", "Our DFT code, r²SCAN single point with band energies (24 atoms, 90 k-points, bands at 94 k-points): 78 s on 16 vCPUs (Intel Xeon).", "Our DFT code, r²SCAN single point with density of states (24 atoms, 32 k-points, 256-point k-mesh for the density of states): 64 s on 16 vCPUs (Intel Xeon).", "Our DFT code, r²SCAN+SOC single point with density of states (24 atoms, 32 k-points, 256-point k-mesh for the density of states): 2.7 min on 16 vCPUs (Intel Xeon).", "Together these used 5.9 vCPU-hours."]}}